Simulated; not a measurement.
{"formula": "SrCaZnSbAs", "space_group": "Cmc2_1", "property": "lattice thermal conductivity", "of": {"temperature_K": 600}, "method": {"name": "the phonons' Boltzmann equation with three-phonon, four-phonon and isotope scattering, and wave-like tunnelling between branches, on forces from r²SCAN+rVV10", "program": "The DFT code, phono3py 4.13 and FourPhonon 1.3, with our own scripts for the force constants", "known_error": "In our test of r²SCAN near 300 K on 7 crystals with such strongly damped phonons, it was typically a factor of 1.4 from the measured value, and mostly too low."}, "notes": ["Sb and As are ordered here on sites with like surroundings, over which a real sample may mix them at random. The conductivity is the ordered model's. Scattering by disorder is left out, so the disordered alloy's may be several times lower, above all where it mixes unlike masses.", "The conductivity is a mean over directions, for the perfect lattice as it is at 0 K, whether or not that survives to this temperature.", "The force constants were fitted to the forces in 142 randomly displaced supercells, with Born charges found by perturbation theory with r²SCAN.", "The strongest bonds set the cubic forces' share, which says little of a loosely held atom.", "The carriers' medians are weighted by the heat that each mode carries, and that of the free path needn't be the product of the other two. These medians follow whichever modes still carry the heat, so more scattering can raise them.", "Branches are counted from the lowest at each wavevector.", "The phonons' mesh has 810 wavevectors, and a listed mode's share of the heat is that of all its equivalent wavevectors together. The modes nearest Γ also stand for the longer waves that the mesh misses, so their shares, and those of the lowest frequencies, depend on the mesh.", "Tunnelling between branches is in the conductivity, and is left out of the shares of the heat and of the medians.", "Wavevectors q are in the reciprocal axes of the conventional cell. After ≡ comes the shortest equivalent one.", "The values leave out spin–orbit coupling.", "The remaining notes are on the crystal's structure and ground state.", "Without spin–orbit coupling, a narrow gap in r²SCAN+rVV10 of a compound of Sb, Te, Hg or Tl can be too wide as well as too narrow.", "With spin–orbit coupling a gap in r²SCAN+rVV10 is usually too narrow, so it needn't be nearer the real one than the gap without."], "caution": "Some of these results are doubtful; see the notes after them.", "structure": {"cell": {"a": 4.406, "b": 17.424, "c": 6.981}, "sites": [["Sr", "4a", 0, 0.1928, 0], ["Ca", "4a", 0, 0.0167, 0.2731], ["Zn", "4a", 0, 0.4113, 0.1219], ["Sb", "4a", 0, 0.165, 0.516], ["As", "4a", 0, 0.4427, 0.4902]], "relaxed_in": "r²SCAN+rVV10", "starting_structure": "a calculated one from the Open Quantum Materials Database"}, "values": {"conductivity_W_per_m_K": 1.0, "conductivity_by_axis_W_per_m_K": {"a": 1.2, "b": 0.77, "c": 0.99}, "isotopically_pure_conductivity_W_per_m_K": 1.0, "conductivity_in_100_nm_grains_W_per_m_K": 0.85, "conductivity_by_axis_within_one_100_nm_grain_W_per_m_K": {"a": 1.1, "b": 0.65, "c": 0.84}, "frequency_below_which_heat_is_carried_in_100_nm_grains_cm-1": {"50%": 46, "90%": 146}, "percent_of_heat_by_the_lowest_three_branches_in_100_nm_grains": 69, "lattice_thermal_diffusivity_mm2_per_s": 0.66, "isochoric_heat_capacity_MJ_per_m3_K": 1.53, "heat_carriers": {"median_free_path_nm": 13, "median_speed_km_per_s": 2.2, "median_lifetime_ps": 5.1, "percent_of_heat_capacity_that_carries_half_the_heat": 0.76}, "frequency_below_which_heat_is_carried_cm-1": {"50%": 41, "90%": 129}, "percent_of_heat_by_frequency_cm-1": {"0 to 20": 12, "20 to 40": 36, "40 to 60": 25, "60 to 80": 7, "80 to 100": 3, "100 to 120": 5, "120 to 140": 4, "140 to 160": 1, "160 to 180": 1, "180 to 200": 1, "over 200": 5}, "percent_of_heat_by_branch": {"1": 26, "2": 23, "3": 26, "4": 2, "5": 2, "6": 2, "7 to 30": 20}, "modes_that_carry_the_most_heat": [{"branch": 3, "at": "q = (1/15, 0, 0)", "equivalent_wavevectors": 2, "frequency_cm-1": 24, "speed_km_per_s": 4.6, "lifetime_ps": 25, "percent_of_heat": 3.9}, {"branch": 3, "at": "q = (1/15, 0, 1/9)", "equivalent_wavevectors": 4, "frequency_cm-1": 31, "speed_km_per_s": 4.1, "lifetime_ps": 11, "percent_of_heat": 2.6}, {"branch": 3, "at": "q = (1/15, 1/3, 1/9)", "equivalent_wavevectors": 8, "frequency_cm-1": 41, "speed_km_per_s": 4.1, "lifetime_ps": 5.5, "percent_of_heat": 2.5}, {"branch": 3, "at": "q = (0, 1/3, 1/9)", "equivalent_wavevectors": 4, "frequency_cm-1": 33, "speed_km_per_s": 3.8, "lifetime_ps": 10, "percent_of_heat": 2.2}, {"branch": 2, "at": "q = (0, 0, 1/9)", "equivalent_wavevectors": 2, "frequency_cm-1": 14, "speed_km_per_s": 2.5, "lifetime_ps": 42, "percent_of_heat": 2.1}, {"branch": 1, "at": "q = (1/15, 0, 0)", "equivalent_wavevectors": 2, "frequency_cm-1": 13, "speed_km_per_s": 2.5, "lifetime_ps": 42, "percent_of_heat": 2.0}, {"branch": 3, "at": "q = (0, 1/3, 0)", "equivalent_wavevectors": 2, "frequency_cm-1": 27, "speed_km_per_s": 4.1, "lifetime_ps": 11, "percent_of_heat": 1.9}, {"branch": 1, "at": "q = (0, 0, 1/9)", "equivalent_wavevectors": 2, "frequency_cm-1": 13, "speed_km_per_s": 2.3, "lifetime_ps": 39, "percent_of_heat": 1.7}], "heat_capacity_weighted_anharmonic_linewidth_percent_of_frequency": 5.3, "cubic_forces_at_classical_thermal_displacements_percent_of_harmonic": 27, "four_phonon_percent_of_heat_carrying_phonons_scattering": 12, "tunnelling_percent_of_conductivity": 18}, "ground_state": {"method": "r²SCAN+rVV10", "program": "dft", "energy_above_hull_meV_per_atom": 0, "magnetic_order": "none"}, "notes_on_the_results": {"notes": ["The conductivity would be 13% higher without four-phonon scattering, and unchanged in the relaxation-time approximation.", "Our own correction for the longest sound waves, which phono3py's mesh samples poorly, gives 11% of the conductivity.", "The grains' walls are taken to scatter every phonon. The conductivity in grains includes 0.19 W/(m K) of tunnelling, which was calculated again with the walls' scattering added to the modes' widths. The values by axis within one grain include tunnelling.", "Tunnelling isn't calculated again for the mean values without four-phonon scattering and with one isotope of each element, but is held at 0.19 W/(m K).", "By the fitted force constants, the lowest optical mode at Γ is 67 cm⁻¹, moving the atoms mostly along a, with 44% of its kinetic energy on Sb, 40% on Sr and 14% on Zn; and the lowest mode of the waves that double the cell, at the zone-boundary point q = (1, 0, 0) ≡ (0, 1, 0), is 34 cm⁻¹, moving the atoms mostly along c, with 29% of its kinetic energy on Sb, 27% on Zn, 24% on As and 12% on Ca. Under 40 cm⁻¹ the fit can be off by tens of cm⁻¹, and can hide a weak instability. A mode can be low because its atoms are heavy, so these shares needn't show which atom is held most loosely.", "At 600 K its phonons are strongly damped. Heat then also shifts their frequencies, which is left out, and can change the value by a third or more.", "A separate calculation of its harmonic spectrum, by frozen waves, found no imaginary mode at its own wavevectors."]}, "run_times": {"this_property": ["Drawing of randomly displaced supercells: 1 s on 4 vCPUs (AMD EPYC).", "r²SCAN+rVV10 single point, 146 runs: from 7 s (40 atoms, 2×2×2 k-mesh) to 46 s (50 atoms, 24 k-points) on 16 vCPUs, summing to 32 min.", "r²SCAN DFPT permittivity and Born charges with their ground state (10 atoms, 120 k-points, 420-point k-mesh for the density and further k-points of its own for the field's response): 81 s on 16 vCPUs (AMD EPYC).", "phono3py and FourPhonon, phonon Boltzmann transport with three-phonon scattering and randomly sampled four-phonon processes, after a fit of force constants to given forces (10 atoms, 810 three-phonon q-points): 4.5 min on 16 vCPUs (AMD EPYC).", "Together these used 10 vCPU-hours."]}}